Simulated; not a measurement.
{"formula": "Mn4Al3", "space_group": "C2/m", "property": "Bader charges", "method": {"name": "r²SCAN, with Bader's analysis of the density", "program": "our DFT code", "known_error": "In our tests on over 100 crystals, our DFT code's and VASP's mean charges of an element differed by 0.01 e in the median, and by about 0.3 e at most, in perchlorates, where our DFT code's match a calculation with all the electrons."}, "notes": ["Sites are numbered by element in the order of the structure's list, and are given only where an element's atoms differ by 0.05 e or more.", "A Bader charge is not an oxidation state: in a salt it's usually smaller, and in an alloy it also counts how the atoms share the space.", "Our own script averages the atoms' charges, and gives any maximum of the density on a bond between two like atoms of a non-metal or metalloid to those atoms.", "Electrons between the atoms, as in an electride, count as an atom's unless the density has a maximum there.", "The remaining notes are on the crystal's structure and ground state.", "r²SCAN can give a metal moments that are too large, or that the real one lacks, and can choose the wrong order.", "r²SCAN's large moments on Mn made several metals' volumes over 5% too large in our tests."], "values": {"mean_charges_e": {"Mn": -0.23, "Al": 0.31}, "charges_of_unlike_sites_e": {"Mn1": -0.28, "Mn2": -0.18, "Al1": 0.42, "Al2": 0.25}, "mean_basin_volumes_Å3": {"Mn": 15.2, "Al": 13.4}}, "structure": {"cell": {"a": 18.981, "b": 3.792, "c": 2.825, "beta": 96.34}, "sites": [["Mn", "4i", 0.1417, 0, 0.1849], ["Mn", "4i", 0.4297, 0, 0.4203], ["Al", "2a", 0, 0, 0], ["Al", "4i", 0.2884, 0, 0.2675]], "relaxed_in": "r²SCAN", "starting_structure": "a calculated one from the Alexandria database"}, "ground_state": {"method": "r²SCAN", "program": "our DFT code", "energy_above_hull_meV_per_atom": 112, "magnetic_order": "antiferromagnetic"}, "notes_on_the_results": {"notes": ["The remaining notes are on the crystal's structure and ground state.", "The crystal's relaxation began in space group I4/mmm with 7 atoms in the primitive cell, and didn't keep that symmetry."]}, "run_times": {"this_property": ["Our DFT code, r²SCAN single point with Bader charges (14 atoms, 480 k-points, spin-polarised): 64 s on 16 vCPUs (AMD EPYC)."]}}